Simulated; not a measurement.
{"formula": "W2MnFe3", "space_group": "R-3m", "property": "relaxed structure and formation energy", "method": {"name": "r²SCAN", "program": "our DFT code", "known_error": "On magnetic metals in our tests, it missed measured formation enthalpies by 0.08 eV per atom and volumes by 2% on average. Its competing phases and elements may have used any of our builds. Put on one zero, their energies agreed within 0.13 meV per atom in nine of ten, but about one magnetic run in fifty ended in another state."}, "notes": ["A learned potential took the relaxation's first steps, and DFT finished it. No distortion of lower symmetry was looked for, except any that an order of spins or orbitals brings, so the crystal may be unstable against one.", "The values with spin–orbit coupling rest on a further run, with no atom moved and the spins started along c. All the others leave it out.", "The hull is built from a list of measured and predicted phases of these elements, in the same method. Most of those were relaxed by a learned potential and then loosely by DFT, which in a few left the potential's cell as it was.", "In our tests the cohesive energies of 22 transition metals missed by 0.4 eV per atom on average, and a compound carries its elements' errors in proportion.", "The states at the Fermi level are averaged over about 0.1 eV.", "The formation energy is relative to bcc W, antiferromagnetic δ-Mn (lower in r²SCAN than its usual form) and ferromagnetic bcc Fe.", "r²SCAN puts the magnetic metals Cr, Fe and Co too low in energy beside many of their compounds, so one that has been made can seem unstable, most of all where that element is among its competing phases. In our tests, the formation energies of CoSb, Co₂P, Zr₂Co, HfCo₂, FeGe, FeSi and Cr₃Si lay about 0.1 to 0.2 eV per atom above measured ones, but those of Pt's alloys with Cr or Fe (CrPt₃, FePt, FePt₃ and Fe₃Pt) lay about as far below.", "r²SCAN can give a metal moments that are too large, or that the real one lacks, and can choose the wrong order."], "caution": "Some of these results are doubtful; see the notes after them.", "values": {"formation_energy_eV_per_atom": 0.145, "energy_above_hull_meV_per_atom": 145, "cohesive_energy_eV_per_atom": 5.38, "band_gap_eV": 0.0, "states_at_fermi_level_per_eV_per_atom": 0.76, "unenhanced_sommerfeld_coefficient_mJ_per_K2_per_mol_of_atoms": 1.79, "density_g_per_cm3": 12.72, "volume_Å3_per_atom": 12.84, "magnetic_order": "antiferromagnetic", "kind_of_order_is_decided_in_this_method": true, "net_moment_μB_per_formula_unit": 0.0, "formation_energy_with_spin_orbit_eV_per_atom": 0.153, "band_gap_with_spin_orbit_eV": 0.0, "states_at_fermi_level_with_spin_orbit_per_eV_per_atom": 0.77, "dimensions_of_bonding": 3, "is_polar": false, "nearest_neighbours_Å": {"Fe–Fe": 2.37, "Mn–Fe": 2.41, "W–Mn": 2.78}, "neighbours": {"W": "3 Mn at 2.78 Å, 9 Fe (6 at 2.80 and 3 at 2.83 Å) and 4 W (3 at 2.90 and 1 at 2.99 Å)", "Mn": "6 Fe at 2.41 Å and 6 W at 2.78 Å [icosahedron]", "Fe": "4 Fe at 2.37 Å, 2 Mn at 2.41 Å and 6 W (4 at 2.80 and 2 at 2.83 Å) [icosahedron]"}, "lowest_mixture_of_other_formulas": [{"formula": "Fe", "share_of_atoms": 0.5}, {"formula": "W", "share_of_atoms": 0.333}, {"formula": "Mn", "share_of_atoms": 0.167}], "energy_above_that_mixture_meV_per_atom": 145}, "structure": {"cell": {"a": 4.733, "c": 11.915}, "sites": [["W", "6c", 0, 0, 0.3745], ["Mn", "3a", 0, 0, 0], ["Fe", "9d", 0.5, 0, 0.5]], "relaxed_in": "r²SCAN", "before_relaxation": {"source": "a calculated one from the Alexandria database", "space_group": "R-3m", "cell": {"a": 4.727, "c": 11.559}, "sites": [["W", "6c", 0, 0, 0.376], ["Mn", "3a", 0, 0, 0], ["Fe", "9d", 0.5, 0, 0.5]]}}, "repeats": [{"of": "relaxation and ground state", "report": ["VASP relaxed W₂MnFe₃ again in r²SCAN, from our DFT code's structure but with its own starting spins, with VASP's own PAW files and energies of the elements. Our DFT code's values are in brackets.", "It has space group R-3m, with a = 4.727 Å (4.733 Å), c = 11.895 Å (11.915 Å), and no atom shifted by more than 0.001 Å within the cell.", "Formation energy: 0.143 eV per atom (0.145).", "Volume: 12.79 Å³ per atom (12.84).", "Gap: 0.00 eV (0.00).", "Net moment: 0.00 μB per formula unit (0.00).", "Largest site moment: 2.71 μB (2.73).", "Magnetism: antiferromagnetic, with no net moment. Spins are parallel out to 2.36 Å, and opposed in half of the Fe–Mn pairs at 2.41 Å. The spins form (001) layers 2.0 Å apart, two up and two down. The moments within atomic spheres, whose radii are about 0.4 of each atom's shortest bond and so grow with it, are W ±0.05 and ±0.02; Mn ±2.71; Fe ±2.37 μB.", "This is the lowest state found from 16 collinear starts. On the structure relaxed from parallel spins, rougher runs with fewer k-points give the states these energies in meV per Mn or Fe atom, by the share of pairs that are opposed: parallel, 0; this order (none of Fe–Fe at 2.37 Å and half of Fe–Mn at 2.39 Å), +1.6; 1/3 of Fe–Fe at 2.37 Å and 1/6 of Fe–Mn at 2.39 Å, +24; Fe opposed to Mn (none of Fe–Fe at 2.37 Å and all of Fe–Mn at 2.39 Å) (1.8 μB on Fe), +32. With each relaxed and with the full k-points, this state lies 11.0 meV per Mn or Fe atom below parallel spins. The list leaves out further states, from +96 up.", "This order shifts atoms by up to 0.06 Å, which is averaged out in the structure above."], "run_times": {"this_calculation": ["The learned potential PET-OMat, finite-difference Hessian to precondition DFT's relaxation, 8 runs: from 8 s to 12 s (both of those: 12 atoms) on 4 vCPUs, summing to 80 s."]}}], "notes_on_the_results": {"notes": ["Another structure of this formula, one from OQMD in space group P6_3/mmc, lies 8 meV per atom below the crystal. That structure has a formation energy of 0.137 eV per atom and 12.5 Å³ per atom, and is listed with 12 atoms in its primitive cell. On its own mesh of k-points, that structure's gap is zero in r²SCAN.", "In its magnetic order, a distortion shifts atoms by up to 0.06 Å, which is averaged out in the structure that is given."]}, "run_times": {"relaxation_and_ground_state": ["The learned potential PET-OMat, first guess at the structure, which DFT may not use (6 atoms): 11 s on 4 vCPUs (AMD EPYC).", "Our DFT code, r²SCAN single point, 13 runs: from 6 s (6 atoms, 8×8×8 k-mesh, light settings) to 36 s (12 atoms, 256 k-points, spin-polarised, light settings) on 4 vCPUs, summing to 3.8 min.", "Our DFT code, r²SCAN single point, 8 runs (12 atoms, spin-polarised): from 15 s to 28 s (both of those: 256 k-points, light settings) on 16 vCPUs (AMD EPYC), summing to 2.5 min.", "Our DFT code, r²SCAN relaxation, 5 runs (spin-polarised): from 8 s (6 atoms, 8×8×8 k-mesh, 6 steps) to 19 s (12 atoms, 240 k-points, 6 steps) on 16 vCPUs (AMD EPYC), summing to 67 s.", "Our DFT code, r²SCAN single point with band energies (12 atoms, 784 k-points, bands at 154 k-points, spin-polarised): 35 s on 16 vCPUs (AMD EPYC).", "Our DFT code, r²SCAN single point with density of states (12 atoms, 108 k-points, 864-point k-mesh for the density of states, spin-polarised): 18 s on 16 vCPUs (AMD EPYC).", "Our DFT code, r²SCAN+SOC single point with density of states (12 atoms, 108 k-points, 864-point k-mesh for the density of states): 26 s on 16 vCPUs (AMD EPYC).", "Together these used 94 vCPU-minutes."]}}